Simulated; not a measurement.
{"formula": "Ti7Zn3", "space_group": "C2/m", "property": "magnetic moments under pressure", "method": {"name": "r²SCAN, from cells of slightly less and more volume with the shape and atoms relaxed, at 0 K", "program": "dft", "known_error": "In our tests of r²SCAN on three strongly magnetic metals, the net moment's fall with pressure was within 12% of the measured one in two of them, but three times too small in YFe₂, and in 29 crystals whose d ln m/d ln V was 1 or more, another meta-GGA found no magnetic order in half, and typically differed by a factor of two in the rest."}, "notes": ["The remaining notes are on the crystal's structure and ground state.", "r²SCAN can give a metal moments that are too large, or that the real one lacks, and can choose the wrong order."], "values": {"log_moment_slope_with_log_volume": 2.6, "hydrostatic_bulk_modulus_GPa": 104}, "structure": {"cell": {"a": 14.331, "b": 4.004, "c": 5.666, "beta": 98.29}, "sites": [["Ti", "2a", 0, 0, 0], ["Ti", "4i", 0.2008, 0, 0.5859], ["Ti", "4i", 0.3985, 0, 0.2141], ["Ti", "4i", 0.4035, 0, 0.7154], ["Zn", "2c", 0, 0, 0.5], ["Zn", "4i", 0.2016, 0, 0.0881]], "relaxed_in": "r²SCAN", "starting_structure": "a calculated one from the Alexandria database"}, "ground_state": {"method": "r²SCAN", "program": "dft", "energy_above_hull_meV_per_atom": 38, "magnetic_order": "antiferromagnetic"}, "notes_on_the_results": {"notes": ["With 2% less and more volume (steps of 0.02 in ln V), and the shape and atoms relaxed, in the same magnetic order, the pressure changes by +2.16 and −1.99 GPa, which is a bulk modulus of 104 GPa. Each 1% of volume changes a by 0.35%, b by 0.31% and c by 0.34%, and the angles too.", "The integral of the spin density's size, which is 0.58 μB per atom, changes by −5.29% when squeezed and by +5.12% when stretched, so d ln m/d ln V is 2.60."]}, "run_times": {"this_property": ["r²SCAN relaxation in a fixed cell, 7 runs (20 atoms, 288 k-points, spin-polarised): from 49 s to 2.9 min (both of those: 3 steps) on 16 vCPUs, summing to 8.7 min."]}}